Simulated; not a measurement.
{"formula": "Ba5MgAg4", "space_group": "P4/mmm", "property": "plasma frequency and Fermi velocity", "method": {"name": "r²SCAN", "program": "The DFT code and BoltzTraP2 26.3.1", "known_error": "In our tests on 28 metals, its plasma frequencies missed the measured ones by 13% in the median and were mostly too high, most of all in the magnets Fe and FeSn, at 1.7 and 2.6 times the measured."}, "notes": ["BoltzTraP2 interpolated the bands from 1020 irreducible k-points. The sums over the Fermi surface are at 300 K, without spin–orbit coupling. The plasma frequency is Drude's, unscreened. All electrons are taken to have one mean free path λ, which isn't calculated. Correlations that make electrons heavier are left out."], "structure": {"cell": {"a": 4.112, "c": 20.97}, "sites": [["Ba", "1a", 0, 0, 0], ["Ba", "2g", 0, 0, 0.1932], ["Ba", "2g", 0, 0, 0.3853], ["Mg", "1d", 0.5, 0.5, 0.5], ["Ag", "2h", 0.5, 0.5, 0.0966], ["Ag", "2h", 0.5, 0.5, 0.291]], "relaxed_in": "r²SCAN", "starting_structure": "a calculated one from the Alexandria database"}, "values": {"plasma_frequency_eV": 3.77, "rms_fermi_velocity_1e5_m_per_s": 4.62, "resistivity_times_mean_free_path_1e-16_ohm_m2": 17.3, "lowest_plasma_frequency_eV": 3.73, "highest_plasma_frequency_eV": 3.84, "resistivity_times_mean_free_path_along_best_axis_1e-16_ohm_m2": 16.9, "resistivity_times_mean_free_path_along_worst_axis_1e-16_ohm_m2": 18.4}, "ground_state": {"method": "r²SCAN", "program": "dft", "energy_above_hull_meV_per_atom": 42, "magnetic_order": "none"}, "notes_on_the_results": {"notes": ["The plasma frequency is 3.73 eV in the ab plane and 3.84 along c, with a root mean square of 3.77. On their own k-mesh, these sums have 0.90 states per eV and atom at the Fermi level.", "The resistivity times λ is 16.9 × 10⁻¹⁶ Ω m² in the ab plane and 18.4 along c, with a harmonic mean of 17.3."]}, "run_times": {"this_property": ["r²SCAN single point with band energies (10 atoms, 128 k-points, bands at 40 k-points): 20 s on 4 vCPUs (AMD EPYC).", "r²SCAN single point with band energies, 8 runs (10 atoms, 128 k-points): from 11 s (bands at 162 k-points) to 47 s (bands at 1,020 k-points) on 16 vCPUs (AMD EPYC), summing to 3.1 min.", "BoltzTraP2, band interpolation and Boltzmann transport, 5 runs (10 atoms, 9 bands): from 4 s (40 irreducible k-points) to 11 s (1,020 irreducible k-points) on 4 vCPUs (AMD EPYC), summing to 32 s.", "Together these used 53 vCPU-minutes."]}}